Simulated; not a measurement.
{"formula": "BaLaPd2Ga2", "space_group": "P-3m1", "property": "Bader charges", "method": {"name": "r²SCAN, with Bader's analysis of the density", "program": "our DFT code", "known_error": "In our tests on over 100 crystals, our DFT code's and VASP's mean charges of an element differed by 0.01 e in the median, and by about 0.3 e at most, in perchlorates, where our DFT code's match a calculation with all the electrons."}, "notes": ["A Bader charge is not an oxidation state: in a salt it's usually smaller, and in an alloy it also counts how the atoms share the space.", "Our own script averages the atoms' charges, and gives any maximum of the density on a bond between two like atoms of a non-metal or metalloid to those atoms.", "Electrons between the atoms, as in an electride, count as an atom's unless the density has a maximum there."], "structure": {"cell": {"a": 4.481, "c": 8.637}, "sites": [["Ba", "1a", 0, 0, 0], ["La", "1b", 0, 0, 0.5], ["Pd", "2d", "1/3", "2/3", 0.2842], ["Ga", "2d", "1/3", "2/3", 0.7246]], "relaxed_in": "r²SCAN", "starting_structure": "a calculated one from the Alexandria database"}, "values": {"mean_charges_e": {"Ba": 1.22, "La": 1.5, "Pd": -1.13, "Ga": -0.23}, "mean_basin_volumes_Å3": {"Ba": 28.8, "La": 22.0, "Pd": 27.4, "Ga": 22.2}}, "ground_state": {"method": "r²SCAN", "program": "our DFT code", "energy_above_hull_meV_per_atom": 50, "magnetic_order": "none"}, "run_times": {"this_property": ["Our DFT code, r²SCAN single point with Bader charges (6 atoms, 726 k-points): 21 s on 4 vCPUs (AMD EPYC)."]}}